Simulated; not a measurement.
{"formula": "YB5O9", "space_group": "P2_1/c", "property": "band gap", "method": {"name": "HSE06, without phonons or spin–orbit coupling, but for the values that name the coupling", "program": "dft"}, "notes": ["HSE06's band edges were sought on its k-mesh, at points where the ground state's bands lie at or near their edges, and where its own levels pointed to a narrower gap. So a place that symmetry doesn't fix is usually taken from those bands, and is only rough.", "Coordinates of k are in the reciprocal axes of the conventional cell."], "values": {"band_gap_eV": 7.4, "gap_type": "indirect", "valence_top_at": "near k = (0.41, 0, 0.29)", "conduction_bottom_at": "zone-boundary point k = (0.5, 0, 0)", "least_direct_gap_eV": 7.44, "least_direct_gap_at": "near k = (0.51, 0, −0.11)", "band_gap_with_spin_orbit_eV": 7.4}, "structure": {"cell": {"a": 6.317, "b": 11.37, "c": 8.007, "beta": 105.42}, "sites": [["Y", "4e", 0.2533, 0.1798, 0.1395], ["B", "4e", 0.0004, 0.5959, 0.7212], ["B", "4e", 0.2128, 0.0583, 0.4489], ["B", "4e", 0.2651, 0.7481, 0.3291], ["B", "4e", 0.2985, 0.6251, 0.5872], ["B", "4e", 0.3695, 0.0291, 0.7554], ["O", "4e", 0.0642, 0.6151, 0.5613], ["O", "4e", 0.0726, 0.6996, 0.8366], ["O", "4e", 0.0849, 0.0161, 0.2951], ["O", "4e", 0.2404, 0.0978, 0.8286], ["O", "4e", 0.2669, 0.1737, 0.4466], ["O", "4e", 0.2912, 0.5142, 0.0902], ["O", "4e", 0.3556, 0.6554, 0.4297], ["O", "4e", 0.3863, 0.7179, 0.7193], ["O", "4e", 0.4123, 0.5143, 0.6591]], "relaxed_in": "r²SCAN", "starting_structure": "a calculated one from the Materials Project"}, "ground_state": {"method": "r²SCAN", "program": "dft", "energy_above_hull_meV_per_atom": 0, "band_gap_eV": 6.14, "magnetic_order": "none"}, "notes_on_the_results": {"notes": ["At their nearest, the two edges' k-points lie 0.23 Å⁻¹ apart.", "Spin–orbit coupling doesn't change the gap in r²SCAN on this structure, and so is taken not to change HSE06's."], "on_the_method": {"known_error": "In our tests on 19 crystals other than halides to which it gave over 6 eV, HSE06 missed the measured gap, mostly an edge of absorption, by 0.65 eV on average, and was usually too narrow."}}, "run_times": {"this_property": ["HSE06 single point with band energies (60 atoms, 12 k-points, bands at 8 k-points): 50 s on 16 vCPUs (AMD EPYC).", "r²SCAN+SOC single point with band energies (60 atoms, 20 k-points, with a search for the band edges over many further k-points): 40 s on 16 vCPUs (AMD EPYC).", "Together these used 24 vCPU-minutes.", "Of these, the runs added for a study of the band edges with spin–orbit coupling (methods run: r²SCAN+SOC) used 11 vCPU-minutes.", "A calculation may also rest on runs that weren't added for it."]}}